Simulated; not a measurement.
{"formula": "BiCuO3", "space_group": "Pnma", "property": "Bader charges", "method": {"name": "r²SCAN, with Bader's analysis of the density", "program": "our DFT code", "known_error": "In our tests on over 100 crystals, our DFT code's and VASP's mean charges of an element differed by 0.01 e in the median, and by about 0.3 e at most, in perchlorates, where our DFT code's match a calculation with all the electrons."}, "notes": ["Sites are numbered by element in the order of the structure's list, and are given only where an element's atoms differ by 0.05 e or more.", "A Bader charge is not an oxidation state: in a salt it's usually smaller, and in an alloy it also counts how the atoms share the space.", "Our own script averages the atoms' charges, and gives any maximum of the density on a bond between two like atoms of a non-metal or metalloid to those atoms.", "The values leave out spin–orbit coupling.", "The remaining notes are on the crystal's structure and ground state.", "r²SCAN binds monovalent Cu in oxides too weakly against divalent Cu and the metal, by about 0.1 eV for each Cu atom in our test against measurement. So it makes Cu₂O unstable against CuO and Cu, though the real one is stable.", "The ground state's two gaps alone don't show whether spin–orbit coupling has inverted the bands.", "r²SCAN puts Cu's and Ag's filled d levels too high, so such a compound's gap is typically 0.8 to 1.5 eV too narrow, and can close."], "caution": "The crystal's structure or ground state is in some doubt; see the notes after the results.", "structure": {"cell": {"a": 8.892, "b": 6.124, "c": 5.299}, "sites": [["Bi", "4c", 0.1832, 0.25, 0.5123], ["Cu", "4a", 0, 0, 0], ["O", "4c", 0.4266, 0.25, 0.6507], ["O", "8d", 0.1701, 0.4963, 0.8163]], "relaxed_in": "r²SCAN", "starting_structure": "a calculated one from the Alexandria database"}, "values": {"mean_charges_e": {"Bi": 1.95, "Cu": 1.24, "O": -1.06}, "charges_of_unlike_sites_e": {"O1": -1.0, "O2": -1.1}, "mean_basin_volumes_Å3": {"Bi": 20.6, "Cu": 10.5, "O": 13.7}}, "ground_state": {"method": "r²SCAN", "program": "our DFT code", "energy_above_hull_meV_per_atom": 28, "magnetic_order": "none"}, "notes_on_the_results": {"notes": ["The remaining notes are on the crystal's structure and ground state.", "The crystal's relaxation moved far from the starting structure."]}, "run_times": {"this_property": ["Our DFT code, r²SCAN single point with Bader charges (20 atoms, 120 k-points): 31 s on 4 vCPUs (AMD EPYC)."]}}